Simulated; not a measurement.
{"formula": "Tl2CdSnSe4", "space_group": "I-42m", "property": "relaxed structure and ground state", "method": {"name": "r²SCAN", "program": "VASP 6.6.1", "in_general": "The crystal is relaxed with density functional theory in VASP, a plane-wave PAW code, using r²SCAN, a meta-GGA functional, with spin. DFT starts from a learned potential's guess (PET-MAD or PET-OMat) where that lies near the starting structure, and from the starting structure too where the guess goes far. A few collinear magnetic orders are tried wherever a moment survives, and the relaxation keeps the starting symmetry unless such an order lowers it. All this is at 0 K, for perfectly ordered crystals, without zero-point energy, spin–orbit coupling, a Hubbard U or long-range dispersion forces. VASP gives the energies, forces and stresses, and our own optimiser moves the atoms and the cell, with the stress corrected for the finite cutoff.", "caveats": ["Spin–orbit coupling, which is left out, may narrow this gap. In our tests on 202 insulators with thallium, pooled over methods from PBE and r²SCAN to hybrids and G₀W₀, it took 0.15 eV off the gap in the median, and up to 1.0."]}, "values": {"volume_Å3_per_atom": 28.86, "density_g_per_cm3": 6.87, "formation_energy_eV_per_atom": -0.57, "cohesive_energy_eV_per_atom": 2.89, "band_gap_eV": 1.05, "least_direct_gap_eV": 1.05, "magnetic_order": "none"}, "structure": {"cell": {"a": 8.161, "c": 6.933}, "sites": [["Tl", "4c", 0, 0.5, 0], ["Cd", "2a", 0, 0, 0], ["Sn", "2b", 0, 0, 0.5], ["Se", "8i", 0.1711, 0.1711, 0.2661]], "relaxed_in": "r²SCAN", "starting_structure": "a calculated one, made by putting other elements into a structure from the Materials Project or the Crystallography Open Database and relaxing it with the learned potential PET-OMat", "before_relaxation": {"space_group": "I-42m", "cell": {"a": 8.253, "c": 7.038}, "sites": [["Tl", "4c", 0, 0.5, 0], ["Cd", "2a", 0, 0, 0], ["Sn", "2b", 0, 0, 0.5], ["Se", "8i", 0.1704, 0.1704, 0.2661]]}}, "notes_on_the_results": {"notes": ["Relaxed Tl₂CdSnSe₄: space group I-42m, 8 atoms in the primitive cell, 28.86 Å³ per atom, 6.87 g/cm³", "Neighbours: Tl has 8 Se (4 at 3.43 and 4 at 3.54 Å) and 2 Tl at 3.47 Å. Cd has 4 Se at 2.70 Å [CdSe₄ tetrahedron, angles 94 to 118°]. Sn has 4 Se at 2.56 Å [SnSe₄ tetrahedron, angles 101 to 114°]. Se has 1 Sn at 2.56 Å, 1 Cd at 2.70 Å (Sn–Se–Cd 82°) and 4 Tl (2 at 3.43 and 2 at 3.54 Å). The shortest Cd–Sn distance is 3.47 Å.", "Formation energy: −0.570 eV per atom, from hcp Tl (space group P6_3/mmc), hcp Cd (space group P6_3/mmc), grey Sn (space group Fd-3m) and trigonal Se (space group P3_121).", "Magnetism: no moments survive from a start with parallel spins.", "Band gap (r²SCAN): 1.05 eV, direct, at the zone-boundary point k = (1, 0, 0). Spin–orbit coupling, which is left out, may narrow this gap. In our tests on 202 insulators with thallium, pooled over methods from PBE and r²SCAN to hybrids and G₀W₀, it took 0.15 eV off the gap in the median, and up to 1.0. Here k is in the reciprocal axes of the conventional cell."]}, "run_times": {"this_calculation": ["The learned potential PET-MAD, first guess at the structure, which DFT may not use (8 atoms): 13 s on 4 vCPUs (AMD EPYC).", "VASP, r²SCAN single point (8 atoms, 3×3×3 k-mesh, spin-polarised, light settings): 98 s on 4 vCPUs (Intel Xeon).", "The learned potential PET-OMat, finite-difference Hessian to precondition DFT's relaxation, 2 runs (8 atoms): 7 to 8 s each on 4 vCPUs (Intel Xeon).", "VASP, r²SCAN relaxation (8 atoms, 3×3×3 k-mesh, 3 steps): 2.8 min on 4 vCPUs (Intel Xeon).", "VASP, r²SCAN relaxation (8 atoms, 5×5×5 k-mesh, 3 steps): 4.1 min on 16 vCPUs (Intel Xeon).", "VASP, r²SCAN single point with band energies (8 atoms, 45 k-points, bands at 39 k-points): 4.0 min on 4 vCPUs (Intel Xeon).", "Together these used 1.7 vCPU-hours."]}}